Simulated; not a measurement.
{"formula": "Gd4GaSbS9", "space_group": "Aea2", "property": "a calculation that gave no result", "of": "the band gap in LAK, TASK, mTASK or HLE17, semilocal stand-ins for a hybrid", "method": {"name": "a meta-GGA made for gaps, starting from the crystal as relaxed in r²SCAN", "program": "VASP 6.6.1", "settings": {"functional": "LAK"}, "in_general": "Each meta-GGA is self-consistent on the ground state's structure and magnetic order, without spin–orbit coupling. Against measured gaps, our mean signed errors for s–p semiconductors and for insulators over 4.5 eV were: TASK +0.1 and −0.5 eV, mTASK +0.4 and +0.5, LAK −0.2 and −2.4, HLE17 −0.3 and −1.7, and r²SCAN −0.6 and −2.5. All were low for oxides with empty d shells, and TASK averaged −0.7 in oxides and fluorides. VASP gives the levels, and our own scripts find the band edges. Any check in GPAW calls Libxc through a wrapper of our own for LAK and HLE17, and makes some of its PAW files afresh."}, "notes": ["Its times may leave out other runs that it had begun."], "structure": {"cell": {"a": 13.603, "b": 13.979, "c": 14.227}, "sites": [["Gd", "8b", 0.0995, 0.1719, 0], ["Gd", "8b", 0.1041, 0.1102, 0.4509], ["Gd", "8b", 0.185, 0.1661, 0.718], ["Gd", "8b", 0.1878, 0.3906, 0.4909], ["Ga", "8b", 0.0909, 0.3951, 0.227], ["Sb", "8b", 0.1141, 0.4213, 0.7633], ["S", "4a", 0, 0, 0.0069], ["S", "4a", 0, 0, 0.6359], ["S", "8b", 0.011, 0.1925, 0.8198], ["S", "8b", 0.0697, 0.2536, 0.5747], ["S", "8b", 0.0812, 0.0936, 0.2543], ["S", "8b", 0.0997, 0.4097, 0.935], ["S", "8b", 0.1882, 0.3019, 0.1324], ["S", "8b", 0.1977, 0.4865, 0.3143], ["S", "8b", 0.2451, 0.2326, 0.3861], ["S", "8b", 0.247, 0.0581, 0.0702]], "relaxed_in": "r²SCAN", "starting_structure": "a measured one from the Crystallography Open Database"}, "notes_on_the_results": {"notes": ["It was stopped before it finished."]}, "run_times": {"this_calculation": ["VASP, LAK ground state and band-edge search, including its r²SCAN start, unfinished (60 atoms, 8 k-points, spin-polarised): 13 h on 60 vCPUs (Intel Xeon)."]}}